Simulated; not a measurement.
{"formula": "Ni3Cr2Sb(PO4)6", "space_group": "R3", "property": "plasma frequency and Fermi velocity", "method": {"name": "r²SCAN+U (U = 2.4 eV on Ni and 1 eV on Cr)", "program": "The DFT code and BoltzTraP2 26.3.1", "known_error": "In our tests on 28 metals, its plasma frequencies missed the measured ones by 13% in the median and were mostly too high, most of all in the magnets Fe and FeSn, at 1.7 and 2.6 times the measured."}, "notes": ["BoltzTraP2 interpolated the bands from 226 irreducible k-points. The sums over the Fermi surface are at 300 K, without spin–orbit coupling. The plasma frequency is Drude's, unscreened. All electrons are taken to have one mean free path λ, which isn't calculated. Correlations that make electrons heavier are left out.", "These figures depend on the U, and this method can leave a real Mott insulator metallic.", "These are the figures of the magnetic order that is given, and can change much with that order.", "The remaining notes are on the crystal's structure and ground state.", "r²SCAN+U can choose the wrong magnetic order, or give one to a crystal that really has none."], "caution": "The crystal's structure or ground state is in some doubt; see the notes after the results.", "structure": {"cell": {"a": 8.558, "c": 20.01}, "sites": [["Ni", "3a", 0, 0, 0], ["Ni", "3a", 0, 0, 0.2135], ["Ni", "3a", 0, 0, 0.498], ["Cr", "3a", 0, 0, 0.3566], ["Cr", "3a", 0, 0, 0.8607], ["Sb", "3a", 0, 0, 0.7116], ["P", "9b", 0.0061, 0.7074, 0.1055], ["P", "9b", 0.034, 0.3643, 0.2704], ["O", "9b", 0.0135, 0.2067, 0.6688], ["O", "9b", 0.0088, 0.8366, 0.7824], ["O", "9b", 0.006, 0.1765, 0.2874], ["O", "9b", 0.0042, 0.7966, 0.1688], ["O", "9b", 0.1313, 0.6715, 0.7086], ["O", "9b", 0.1447, 0.4572, 0.2108], ["O", "9b", 0.1617, 0.6664, 0.0937], ["O", "9b", 0.1676, 0.4879, 0.5937]], "relaxed_in": "r²SCAN+U (U = 2.4 eV on Ni and 1 eV on Cr)", "starting_structure": "a calculated one from the Materials Project"}, "values": {"plasma_frequency_eV": 0.38, "rms_fermi_velocity_1e5_m_per_s": 0.58, "resistivity_times_mean_free_path_1e-16_ohm_m2": 231, "lowest_plasma_frequency_eV": 0.33, "highest_plasma_frequency_eV": 0.41, "resistivity_times_mean_free_path_along_best_axis_1e-16_ohm_m2": 221, "resistivity_times_mean_free_path_along_worst_axis_1e-16_ohm_m2": 255, "spin_polarisation_of_current_percent": 100}, "ground_state": {"method": "r²SCAN+U", "program": "dft", "energy_above_hull_meV_per_atom": 120, "magnetic_order": "ferromagnetic", "kind_of_order_is_decided_in_this_method": false}, "notes_on_the_results": {"notes": ["The plasma frequency is 0.41 eV in the ab plane and 0.33 along c, with a root mean square of 0.38.", "The resistivity times λ is 221 × 10⁻¹⁶ Ω m² in the ab plane and 255 along c, with a harmonic mean of 231.", "The mean plasma frequency is 0.38 eV for the majority spin and 0.00 eV for the minority spin, which add in squares. In these sums the two spins have 0.20 and 0.00 states per eV and atom. With one relaxation time, the current's spin polarisation is 100%, in favour of the majority spin.", "The remaining notes are on the crystal's structure and ground state.", "The magnetic order is undecided, since the lowest states are too close to rank with confidence.", "The ground state's Fermi level lies about 0.1 eV below a gap of about 1.9 eV, with 1 hole between them for every 36 atoms. A functional without exact exchange, or a high symmetry, can spread out a carrier that the real crystal traps.", "The crystal comes out as a metal with its U, which suits insulators: a U favours moments, and an order of charges or orbitals that would open a gap can be missed."]}, "run_times": {"this_property": ["r²SCAN+U single point with band energies, 7 runs (36 atoms, 6×6×6 k-mesh, spin-polarised): from 81 s (bands at 40 k-points) to 3.5 min (bands at 160 k-points) on 16 vCPUs (AMD EPYC), summing to 19 min.", "BoltzTraP2, band interpolation and Boltzmann transport, 3 runs (36 atoms, 10 bands): from 3 s (90 irreducible k-points) to 4 s (40 irreducible k-points) on 4 vCPUs (Intel Xeon), summing to 10 s.", "Together these used 5.0 vCPU-hours."]}}